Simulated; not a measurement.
{"formula": "Al3BC3", "space_group": "P6_3cm", "property": "point defect", "of": {"defect": "Co on Al's site", "site": ["Al", "6c", 0.3474, 0, 0.8894]}, "method": {"name": "DD-RSH-CAM supercell at one k-point, with the atoms held where r²SCAN left them after a search in PBEsol, and corrected for its size", "program": "VASP 6.6.1, with our DFT code for the band gap and the permittivities, and pydefect 0.10.1 for the correction", "known_error": "Only four levels of V to Ni in semiconductors were checked, which were 0.5 eV from measured ones on average and up to 1.2."}, "notes": ["VASP then ran DD-RSH-CAM on six of the defect's structures and on the perfect cell, with the atoms held. Those are the states that were stable in r²SCAN or might become so, with any other spin that lay lowest in PBEsol but that neither of the two could hold, and the hybrid hasn't tested any other charge. The valence-band top is the perfect cell's highest level, moved by r²SCAN's step from its k-point to the true top, and the gap of 2.9 eV is DD-RSH-CAM's by our DFT code. DD-RSH-CAM's share of exact exchange falls from 100% at short range to 16% at long range, which is the inverse of the crystal's electronic permittivity, and is half way between at 0.4 Å.", "Where Co has a partly filled d or f shell, its levels are less sure, since its structures and spins come from semilocal functionals, and a hybrid too can misplace such a shell.", "An electron that might trap itself beside it wasn't sought. Only the nearest neighbours are listed, so longer bonds may be left out.", "The remaining notes are on the crystal's structure and ground state.", "The gap in r²SCAN is typically 20 to 30% too narrow, by our tests."], "caution": "Some of these results are doubtful; see the notes after them.", "values": {"host_band_gap_eV": 2.91, "stable_charges": [0, -1], "transition_levels": [{"charges": "0/-1", "above_valence_band_eV": 0.42, "below_conduction_band_eV": 2.49}]}, "structure": {"cell": {"a": 5.901, "c": 15.854}, "sites": [["Al", "2a", 0, 0, 0], ["Al", "4b", "1/3", "2/3", 0.0288], ["Al", "6c", 0.3201, 0, 0.1442], ["Al", "6c", 0.3474, 0, 0.8894], ["B", "2a", 0, 0, 0.2767], ["B", "4b", "1/3", "2/3", 0.2608], ["C", "2a", 0, 0, 0.186], ["C", "2a", 0, 0, 0.3665], ["C", "4b", "1/3", "2/3", 0.1702], ["C", "4b", "1/3", "2/3", 0.3512], ["C", "6c", 0.3331, 0, 0.0169]], "relaxed_in": "r²SCAN", "starting_structure": "a calculated one from the Alexandria database"}, "ground_state": {"method": "r²SCAN", "program": "our DFT code", "energy_above_hull_meV_per_atom": 0, "magnetic_order": "none"}, "notes_on_the_results": {"notes": ["Charges from +2 to −4 were calculated, in a supercell of 126 atoms whose images lie 10.2 Å apart. There, at one mean-value k-point, away from Γ, VASP relaxed 44 defect structures with PBEsol, and then, with r²SCAN, the best at each charge that the defect held. A relaxation stops, often at its first step in the second functional, once it is predicted to gain under 4 meV more in the first or 8 meV in the second, and that gain is counted. One that runs out of steps may have up to 50 meV left. The size correction (after Kumagai and Oba) uses a static permittivity of 8.8 to 16.7 by axis. Of three sites it is on the one that is lowest at a charge of 0, by 0.14 and 0.15 eV in PBEsol. Its other charges were started only there, and on another site its levels may differ. Of the four sites that Al has, only three were calculated.", "As the Fermi level rises through the gap, the defect's charge goes from 0 to −1. (0/−1) lies 0.42 eV above the valence-band top and 2.49 eV below the conduction-band bottom. No positive state was found to be stable in the gap (though +1 misses by under 0.01 eV).", "Counting from the valence-band top, the study from r²SCAN's energies, in HSE06's gap of 2.6 eV, has (+1/0) at 0.44 eV; (0/−1) at 0.85 eV; (−1/−2) at 2.12 eV. That puts (+1/0) 2.14 eV, (0/−1) 1.73 eV and (−1/−2) 0.46 eV below HSE06's conduction-band bottom.", "At a charge of 0, with four unpaired electrons and 85% of the atoms' spin on one Co, it has 4 C at 2.01 to 2.12 Å, where Al had 4 C at 2.02 to 2.08 Å. At a charge of −1, with three unpaired electrons and 96% of the atoms' spin on one Co, it has 4 C at 2.08 to 2.15 Å, where Al had 4 C at 2.02 to 2.08 Å.", "At a charge of +1, DD-RSH-CAM leaves a force of 1.5 eV/Å, net of any in the perfect cell, on an atom of a localised state that misses being stable by 0.00 eV, so that state might gain up to some tenths of an eV by relaxing.", "In r²SCAN another spin lay about as low at a charge of +1 and 0. The hybrid may not have been run with that spin, so such a charge may be more stable than it seems here."]}, "run_times": {"this_property": ["Our DFT code, r²SCAN DFPT permittivity and Born charges with their ground state (42 atoms, 50 k-points, further k-points of its own for the field's response): 35 s on 16 vCPUs (AMD EPYC).", "Our DFT code, RPA@r²SCAN dielectric matrix at one q-point with its ground state (42 atoms, 4 k-points, 1,994 empty bands, 150 eV screening cutoff): 96 s on 16 vCPUs (Intel Xeon).", "Our DFT code, DD-RSH-CAM single point (42 atoms, 32 k-points): 88 s on 16 vCPUs (Intel Xeon).", "Our DFT code, DD-RSH-CAM's screened stand-in single point with band energies (42 atoms, 32 k-points, bands at 1 k-point): 2.9 min on 16 vCPUs (Intel Xeon).", "Our DFT code, r²SCAN single point (42 atoms, 32 k-points): 20 s on 4 vCPUs (Intel Xeon).", "Our DFT code, HSE06 single point with band energies (42 atoms, 32 k-points, bands at 1 k-point): 2.8 min on 16 vCPUs (Intel Xeon).", "Our DFT code, r²SCAN single point with band energies (42 atoms, 50 k-points, bands at 4 k-points): 18 s on 16 vCPUs (Intel Xeon).", "Our DFT code, r²SCAN DFPT Γ-point phonons, permittivity and Born charges with their ground state (42 atoms, 50 k-points, further k-points of its own for the field's response): 4.0 min on 16 vCPUs (Intel Xeon).", "pydefect, finite-size charge corrections, 51 runs: 2 to 7 s each on 4 vCPUs, summing to 2.4 min.", "Its runs, timed or not, include those on the perfect crystal, and the semilocal search for the defect's structures."]}}